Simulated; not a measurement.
{"formula": "TaV2", "space_group": "Fd-3m", "property": "phonon-limited electrical resistivity", "method": {"name": "Harmonic phonons and their coupling to the electrons by linear response in r²SCAN, without spin–orbit coupling, and then the Boltzmann equation, whose result our own script scales to the converged plasma energy", "program": "dft", "known_error": "In our tests it gave 0.35 to 1.6 times the measured resistivities of 37 compounds, and typically 0.85 times."}, "notes": ["The mesh of phonons stands for a supercell 12 Å wide. The electrons' smearing of 0.4 eV, with which the phonons were calculated, can hide a weak charge-density wave. For the sums over the Fermi surface, the phonons and their coupling were interpolated onto a much denser mesh.", "In our tests on 20 superconductors, λ in r²SCAN was typically 1.5 times the value inferred from experiment.", "The remaining notes are on the crystal's structure and ground state.", "A real form can lie above another if it is made at high pressure or temperature. DFT can also misrank two forms, as r²SCAN puts rutile above anatase, and hcp Co above bcc."], "caution": "Some of these results are doubtful; see the notes after them.", "structure": {"origin_choice": 2, "cell": {"a": 7.099}, "sites": [["Ta", "8a", 0.125, 0.125, 0.125], ["V", "16d", 0.5, 0.5, 0.5]], "relaxed_in": "r²SCAN", "starting_structure": "a measured one from the Crystallography Open Database"}, "values": {"resistivity_300K_microohm_cm": 100, "resistivity_rise_300K_percent_per_K": 0.38, "resistivity_77K_microohm_cm": 13, "resistivity_of_8nm_wire_along_best_of_three_axes_300K_microohm_cm": 120, "current_weighted_mean_free_path_300K_nm": 1.5, "drude_lifetime_300K_fs": 4.6, "electronic_thermal_conductivity_by_wiedemann_franz_300K_W_per_m_K": 7.0, "plasma_energy_eV": 3.2, "root_mean_square_fermi_speed_1e6_m_per_s": 0.16, "states_of_both_spins_at_fermi_level_per_eV_per_atom": 2.23, "electron_phonon_coupling_lambda": 1.09, "transport_electron_phonon_coupling": 1.3, "phonon_energy_below_which_half_of_the_transport_coupling_lies_meV": 24, "phonon_energy_below_which_half_of_the_resistivity_at_77K_lies_meV": 16}, "ground_state": {"method": "r²SCAN", "program": "dft", "energy_above_hull_meV_per_atom": 15, "magnetic_order": "none"}, "notes_on_the_results": {"notes": ["The density of states is averaged over much less than 0.1 eV, and a mean over that range differs from it.", "In μΩ cm, the resistivity is 1207 times the transport coupling, λ_tr, over the square of the plasma energy in eV, times 0.94 for how fully 300 K excites the phonons, and times 0.73 for the rest: the current favours the states that scatter least, and the bands change within kT of the Fermi level. The rise with temperature and the value at 77 K are by Ziman's formula, which at 77 K lay 10 to 80% above the full Boltzmann equation in our tests.", "The mean free path is so short that a real crystal's resistivity would begin to saturate, below the value given. The wire is a square one along an edge of the cubic cell, whose walls scatter every electron diffusely. Wires in other directions may differ: in our two tests on cubic metals, they gave up to 7% more in NiAl, and about twice as much in ReO₃.", "The mean free path isn't scaled to the converged plasma energy, and its convergence with the mesh for the Fermi surface wasn't checked. With an eighth of the points on the mesh for the Fermi surface, the resistivity comes out within 1%, and the wire's differs by under 1%. The density of states on the mesh for the Fermi surface is 7% above the converged one, so λ is probably about as much too high. The figure that is given for the states at the Fermi level is the converged one, and not the mesh's. There were 2 runs, in which the phonons' mesh, the k-points and the Fermi surface's mesh stood for supercells of the following widths. At 12, 37 and 98 Å, the Fermi surface wasn't well resolved, and λ was 1.09. The run at 12, 37 and 148 Å gave this result. The phonons' own mesh wasn't refined. At q = (0.5, 0.5, 0.5) in the reciprocal axes of the cell that is given, where a distortion would double the primitive cell, the phonons are merely interpolated, so an instability there could be missed.", "The Fermi level lies on a narrow peak, where the density of states is 52% above its mean over about 0.2 eV either way. The smeared phonons don't feel that peak, and scattering would wash it out, so λ may be too high. Spin fluctuations are left out, and if they are strong here they would add to the resistivity. Spin–orbit coupling is left out, which may matter with Ta.", "The remaining notes are on the crystal's structure and ground state.", "The crystal lies 15 meV per atom above another structure of this formula, one built by analogy in space group P6_3/mmc."]}, "run_times": {"this_property": ["r²SCAN single point, 2 runs (6 atoms): 4 s (5×5×5 k-mesh) and 7 s (1,024 k-points) on 4 vCPUs (AMD EPYC).", "r²SCAN relaxation (6 atoms, 432 k-points, 4 steps): 10 s on 4 vCPUs (AMD EPYC).", "r²SCAN DFPT electron–phonon coupling with its ground state, Boltzmann resistivity and Eliashberg equations (6 atoms, 432 k-points, 16-point q-mesh, 8,192-point fine k- and q-mesh): 10 min on 16 vCPUs (AMD EPYC).", "r²SCAN DFPT electron–phonon coupling with its ground state, Boltzmann resistivity and Eliashberg equations (6 atoms, 432 k-points, 16-point q-mesh, 27,648-point fine k- and q-mesh): 14 min on 60 vCPUs (Intel Xeon).", "Together these used 16 vCPU-hours."]}}